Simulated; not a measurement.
{"formula": "VFeNiIr", "space_group": "Pmmm", "property": "relaxed structure and formation energy", "method": {"name": "r²SCAN", "program": "dft", "known_error": "On magnetic metals in our tests, it missed measured formation enthalpies by 0.08 eV per atom and volumes by 2% on average. Its competing phases and elements may have used any of our builds. Put on one zero, their energies agreed within 0.13 meV per atom in nine of ten, but about one magnetic run in fifty ended in another state."}, "notes": ["A learned potential took the relaxation's first steps, and DFT finished it. No distortion of lower symmetry was looked for, except any that an order of spins or orbitals brings, so the crystal may be unstable against one.", "The values with spin–orbit coupling rest on a further run, with no atom moved and the spins started along c. All the others leave it out.", "The hull is built from a list of measured and predicted phases of these elements, in the same method. Most of those were relaxed by a learned potential and then loosely by DFT, which in a few left the potential's cell as it was.", "In our tests the cohesive energies of 22 transition metals missed by 0.4 eV per atom on average, and a compound carries its elements' errors in proportion.", "The states at the Fermi level are averaged over about 0.1 eV.", "Our list of phases has no other structure of this formula, so none was compared.", "r²SCAN puts the magnetic metals Cr, Fe and Co too low in energy beside many of their compounds, so one that has been made can seem unstable, most of all where that element is among its competing phases. In our tests, the formation energies of CoSb, Co₂P, Zr₂Co, HfCo₂, FeGe, FeSi and Cr₃Si lay about 0.1 to 0.2 eV per atom above measured ones, but those of Pt's alloys with Cr or Fe (CrPt₃, FePt, FePt₃ and Fe₃Pt) lay about as far below.", "r²SCAN can give a metal moments that are too large, or that the real one lacks, and can choose the wrong order."], "values": {"formation_energy_eV_per_atom": -0.337, "energy_above_hull_meV_per_atom": 18, "cohesive_energy_eV_per_atom": 5.62, "band_gap_eV": 0.0, "states_at_fermi_level_per_eV_per_atom": 0.48, "unenhanced_sommerfeld_coefficient_mJ_per_K2_per_mol_of_atoms": 1.14, "density_g_per_cm3": 11.96, "volume_Å3_per_atom": 12.41, "magnetic_order": "ferrimagnetic", "kind_of_order_is_decided_in_this_method": true, "net_moment_μB_per_formula_unit": 1.75, "formation_energy_with_spin_orbit_eV_per_atom": -0.336, "band_gap_with_spin_orbit_eV": 0.0, "states_at_fermi_level_with_spin_orbit_per_eV_per_atom": 0.48, "dimensions_of_bonding": 3, "is_polar": false, "nearest_neighbours_Å": {"Fe–Ni": 2.58, "V–Ir": 2.58}, "neighbours": {"V": "4 Ir at 2.58 Å, 4 Fe at 2.61 Å and 4 Ni at 2.61 Å [cuboctahedron]", "Fe": "4 Ni at 2.58 Å, 4 V at 2.61 Å and 4 Ir at 2.61 Å [cuboctahedron]", "Ni": "4 Fe at 2.58 Å, 4 Ir at 2.61 Å and 4 V at 2.61 Å [cuboctahedron]", "Ir": "4 V at 2.58 Å, 4 Ni at 2.61 Å and 4 Fe at 2.61 Å [cuboctahedron]"}, "shortest_distances_of_other_pairs_Å": {"V–V": 3.65, "Fe–Fe": 3.65, "Ni–Ni": 3.65, "Ir–Ir": 3.65}, "lowest_mixture_of_other_formulas": [{"formula": "FeNi", "space_group": "P4/mmm", "share_of_atoms": 0.5, "formation_energy_eV_per_atom": -0.105, "structure_is_from": "the Materials Project"}, {"formula": "VIr", "space_group": "Cmmm", "share_of_atoms": 0.5, "formation_energy_eV_per_atom": -0.605, "structure_is_from": "the Materials Project"}], "energy_above_that_mixture_meV_per_atom": 18}, "structure": {"cell": {"a": 3.649, "b": 3.658, "c": 3.72}, "sites": [["V", "1a", 0, 0, 0], ["Fe", "1d", 0.5, 0, 0.5], ["Ni", "1g", 0, 0.5, 0.5], ["Ir", "1f", 0.5, 0.5, 0]], "relaxed_in": "r²SCAN", "before_relaxation": {"source": "a calculated one from the Alexandria database", "space_group": "Pmmm", "cell": {"a": 3.648, "b": 3.692, "c": 3.71}, "sites": [["V", "1a", 0, 0, 0], ["Fe", "1d", 0.5, 0, 0.5], ["Ni", "1g", 0, 0.5, 0.5], ["Ir", "1f", 0.5, 0.5, 0]]}}, "notes_on_the_results": {"notes": ["The formation energy is relative to bcc V, ferromagnetic bcc Fe, ferromagnetic fcc Ni and fcc Ir."]}, "run_times": {"relaxation_and_ground_state": ["The learned potential PET-OMat, first guess at the structure, which DFT may not use (4 atoms): 9 s on 4 vCPUs (AMD EPYC).", "r²SCAN single point (4 atoms, 200 k-points, spin-polarised): 17 s on 4 vCPUs (AMD EPYC).", "r²SCAN relaxation (4 atoms, 686 k-points, spin-polarised, 6 steps): 23 s on 4 vCPUs (AMD EPYC).", "r²SCAN relaxation, 2 runs (spin-polarised, 5 steps): 18 s (8 atoms, 350 k-points) and 27 s (4 atoms, 4,056 k-points) on 16 vCPUs (AMD EPYC).", "r²SCAN single point, 14 runs (light settings): from 8 s (4 atoms, 640 k-points) to 53 s (8 atoms, 7×7×7 k-mesh, spin-polarised) on 4 vCPUs (AMD EPYC), summing to 4.6 min.", "r²SCAN single point (8 atoms, 900 k-points, spin-polarised): 14 s on 16 vCPUs (AMD EPYC).", "r²SCAN single point with band energies (4 atoms, 4,056 k-points, bands at 667 k-points, spin-polarised): 17 s on 16 vCPUs (AMD EPYC).", "r²SCAN single point with density of states (4 atoms, 2,662 k-points, spin-polarised): 17 s on 16 vCPUs (AMD EPYC).", "r²SCAN+SOC single point with density of states (4 atoms, 2,662 k-points): 33 s on 16 vCPUs (AMD EPYC).", "Together these used 55 vCPU-minutes."]}}